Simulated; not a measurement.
{"formula": "Mo3Si", "space_group": "Pm-3n", "property": "core-level binding energy in X-ray photoemission", "of": {"line": "Mo 3d5/2"}, "method": {"name": "HSE06 without the valence electrons' spin–orbit coupling, with a core electron lifted to the Fermi level on one atom in a supercell of 32 atoms, and the valence electrons relaxed (ΔSCF)", "program": "dft", "known_error": "In our tests without moments, this calculation in HSE06 put 15 measured lines of elements past Ti too low by 0.4 to 2.8 eV, so only differences between one element's crystals should be set against measurements."}, "notes": ["The energies are the calculation's own, with no measured line to set their scale. In the supercell, the DFT code's search for a lower state of the electrons was off. Satellites, vibrations and surfaces are left out."], "values": {"binding_energy_from_the_fermi_level_eV": 226.77, "counted_from": "the Fermi level"}, "structure": {"cell": {"a": 4.885}, "sites": [["Mo", "6c", 0.25, 0, 0.5], ["Si", "2a", 0, 0, 0]], "relaxed_in": "r²SCAN", "starting_structure": "a measured one from the Crystallography Open Database"}, "ground_state": {"method": "r²SCAN", "program": "dft", "energy_above_hull_meV_per_atom": 0, "magnetic_order": "none"}, "notes_on_the_results": {"notes": ["The same calculation in plain r²SCAN gives 228.29 eV. Part of that difference is the core's own, and alike in all of the element's crystals."]}, "run_times": {"this_property": ["HSE06 single point (8 atoms, 256 k-points): 22 s on 16 vCPUs (AMD EPYC).", "HSE06 ΔSCF core-level binding energy from a ground state and a spin-polarised core-hole run (32 atoms, 4×4×4 k-mesh): 17 min on 16 vCPUs (AMD EPYC).", "r²SCAN single point (8 atoms, 256 k-points): 4 s on 4 vCPUs (AMD EPYC).", "r²SCAN ΔSCF core-level binding energy from a ground state and a spin-polarised core-hole run (32 atoms, 4×4×4 k-mesh): 41 s on 16 vCPUs (AMD EPYC).", "Together these used 4.9 vCPU-hours."]}}